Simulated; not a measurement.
{"formula": "Mn2PdO6", "space_group": "P-31m", "property": "relaxed structure and formation energy", "method": {"name": "r²SCAN+U+rVV10 (U = 1.7 eV on Mn)", "program": "dft", "known_error": "On oxides and halides with a U in our tests, it missed measured formation enthalpies by 0.03 eV per atom and volumes by 2% on average. Its competing phases and elements may have used one too. Put on one zero, their energies agreed within 0.13 meV per atom in nine of ten, but about one magnetic run in fifty ended in another state."}, "notes": ["The hull is built from a list of measured and predicted phases of these elements, in the same method. Most of those were relaxed by a learned potential and then loosely by DFT, which in a few left the potential's cell as it was.", "The energies of the metals with a U, and of O₂, F₂ and Cl₂, each have a shift that is fitted to measured formation enthalpies.", "The formation energy is relative to Mn's fitted energy, fcc Pd (ferromagnetic in r²SCAN+rVV10, unlike the real metal; the moments lower that metal by about 10 meV per Pd atom) and O₂'s fitted energy.", "Its gap is called direct or indirect in the zone of the magnetic cell, which is twice as large as the crystal's primitive cell and folds its bands.", "In our tests on oxides, the gap in r²SCAN with a U missed measured ones by 0.5 eV on average, and was about as often too wide as too narrow.", "r²SCAN+U+rVV10 can choose the wrong magnetic order, or give one to a crystal that really has none."], "values": {"formation_energy_eV_per_atom": -1.335, "energy_above_hull_meV_per_atom": 78, "band_gap_eV": 1.98, "gap_is_direct": false, "least_direct_gap_eV": 2.25, "density_g_per_cm3": 5.36, "volume_Å3_per_atom": 10.74, "magnetic_order": "antiferromagnetic", "kind_of_order_is_decided_in_this_method": true, "net_moment_μB_per_formula_unit": 0.0, "dimensions_of_bonding": 2, "is_polar": false, "nearest_neighbours_Å": {"Mn–O": 1.91, "Pd–O": 2.0}, "neighbours": {"Mn": "6 O at 1.91 Å [MnO₆ octahedron, angles 81 to 97°]", "Pd": "6 O at 2.00 Å [PdO₆ octahedron, angles 81 to 99°]", "O": "2 Mn at 1.91 Å and 1 Pd at 2.00 Å"}, "shortest_distances_of_other_pairs_Å": {"Mn–Mn": 2.92, "Mn–Pd": 2.92}, "lowest_mixture_of_other_formulas": [{"formula": "MnO2", "space_group": "P4_2/mnm", "share_of_atoms": 0.667, "formation_energy_eV_per_atom": -1.849, "structure_is_from": "the Materials Project"}, {"formula": "PdO2", "space_group": "Pnnm", "share_of_atoms": 0.333, "formation_energy_eV_per_atom": -0.541, "structure_is_by_analogy": true}], "energy_above_that_mixture_meV_per_atom": 78}, "structure": {"cell": {"a": 5.052, "c": 4.375}, "sites": [["Mn", "2c", "1/3", "2/3", 0], ["Pd", "1a", 0, 0, 0], ["O", "6k", 0.3462, 0, 0.2197]], "relaxed_in": "r²SCAN+U+rVV10 (U = 1.7 eV on Mn)", "before_relaxation": {"source": "a calculated one from the Alexandria database", "space_group": "P-31m", "cell": {"a": 5.176, "c": 4.55}, "sites": [["Mn", "2c", "1/3", "2/3", 0], ["Pd", "1a", 0, 0, 0], ["O", "6k", 0.3441, 0, 0.2131]]}}, "notes_on_the_results": {"notes": ["DFT reaches this structure both by itself and after a learned potential has taken the relaxation's first steps. No distortion of lower symmetry was looked for, except any that an order of spins or orbitals brings, so the crystal may be unstable against one.", "Through its 6 O, Mn shares edges with 3 Mn and 3 Pd. Through its 6 O, Pd shares edges with 6 Mn.", "The strongest bonds, judged by their lengths, form layers, and the shortest contact between those is O–O at 2.90 Å.", "Another structure of this formula, one from Alexandria in space group C2/m, lies 2 meV per atom below the crystal, which counts as a tie, and has nearly the same volume.", "Occupations of the d shells' natural orbitals, out of 1 for each spin, with U = 1.7 eV on Mn: Mn, majority 0.99 × 3, 0.50 × 2 and minority 0.33 × 2, 0.12, 0.11 × 2."]}, "run_times": {"relaxation_and_ground_state": ["The learned potential PET-OMat, first guess at the structure, which DFT may not use (9 atoms): 8 s on 4 vCPUs (Intel Xeon).", "r²SCAN+U+rVV10 single point, 12 runs: from 6 s (9 atoms, 96 k-points, light settings) to 17 s (18 atoms, 48 k-points, spin-polarised, light settings) on 4 vCPUs (AMD EPYC), summing to 2.2 min.", "r²SCAN+U+rVV10 relaxation, 3 runs (9 atoms, spin-polarised): from 7 s (96 k-points, 2 steps) to 23 s (96 k-points, 9 steps) on 4 vCPUs (AMD EPYC), summing to 46 s.", "r²SCAN+U+rVV10 relaxation, 4 runs (spin-polarised): from 10 s (9 atoms, 640 k-points, 2 steps) to 14 s (18 atoms, 48 k-points, 7 steps) on 16 vCPUs (AMD EPYC), summing to 50 s.", "r²SCAN+U+rVV10 single point with band energies, 4 runs (18 atoms, 320 k-points, spin-polarised): from 12 s (bands at 30 k-points) to 18 s (bands at 21 k-points) on 16 vCPUs (AMD EPYC), summing to 63 s.", "Together these used 42 vCPU-minutes."]}}